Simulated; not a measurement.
{"formula": "TlLuTe2", "space_group": "R-3m", "property": "point defect", "of": {"defect": "interstitial Tl"}, "method": {"name": "HSE06 supercell at one k-point, with the atoms held where r²SCAN+rVV10 left them after a search in PBEsol, and corrected for its size", "program": "VASP 6.6.1, with our DFT code for the band gap and the permittivities, our DFT code for the step to the valence-band top, and pydefect 0.10.1 for the correction", "known_error": "This sort of defect wasn't checked systematically, but donors' levels deeper than 0.1 eV were 0.3 eV from measured ones on average, and anion vacancies' 0.5 eV. Any check of this hybrid's levels against measurement, here or in the notes, used r²SCAN's step from the supercell's highest filled level to the valence-band top. None was repeated with the hybrid's own step, which is used here. That step is calculated in our DFT code, and is taken to be the same in VASP."}, "notes": ["Charges from +1 to −1 were calculated, in a supercell of 48 atoms whose images lie 12.1 Å apart. There, at one mean-value k-point, away from Γ, VASP relaxed seven defect structures with PBEsol, and then, with r²SCAN+rVV10, the best at each charge that the defect held. A relaxation stops, often at its first step in the second functional, once it is predicted to gain under 4 meV more in the first or 8 meV in the second, and that gain is counted. One that runs out of steps may have up to 50 meV left. The size correction (after Kumagai and Oba) uses a static permittivity of 19 to 23 by axis.", "Each charge's spin was chosen at a k-point that splits degenerate levels, and in PBEsol unless another came close there, so a higher one may be the true one. Only its likeliest places were calculated, so a lower one may have been missed. Only the nearest neighbours are listed, so longer bonds may be left out.", "The remaining notes are on the crystal's structure and ground state.", "Without spin–orbit coupling, a narrow gap in r²SCAN+rVV10 of a compound of Sb, Te, Hg or Tl can be too wide as well as too narrow.", "With spin–orbit coupling a gap in r²SCAN+rVV10 is usually too narrow, so it needn't be nearer the real one than the gap without."], "caution": "Some of these results are doubtful; see the notes after them.", "structure": {"cell": {"a": 4.336, "c": 24.289}, "sites": [["Tl", "3a", 0, 0, 0], ["Lu", "3b", 0, 0, 0.5], ["Te", "6c", 0, 0, 0.2369]], "relaxed_in": "r²SCAN+rVV10", "starting_structure": "a calculated one from the Materials Project"}, "values": {"host_band_gap_eV": 0.96, "stable_charges": [1, 0], "transition_levels": [{"charges": "+1/0", "above_valence_band_eV": null, "below_conduction_band_eV": null}]}, "ground_state": {"method": "r²SCAN+rVV10", "program": "our DFT code", "energy_above_hull_meV_per_atom": 0, "magnetic_order": "none"}, "notes_on_the_results": {"notes": ["VASP then ran HSE06 on two of the defect's structures and on the perfect cell, with the atoms held. Those are the states that were stable in r²SCAN or might become so, and the hybrid hasn't tested any other charge. The valence-band top is the perfect cell's highest level, moved by HSE06's own step from its k-point to the true top, and the gap of 1.0 eV is HSE06's by our DFT code. These values leave out spin–orbit coupling, which narrows the ground state's gap by 0.14 eV. The step from the perfect cell's highest filled level to the valence-band top is 0.84 eV, by two HSE06 runs in our DFT code on r²SCAN+rVV10's structures: the perfect supercell at its one k-point, and the crystal's own cell on a k-mesh. Having only one k-point shifts that level, usually downwards through the exact exchange, and counting the step from it cancels that error.", "A carrier is widely spread in the hybrid. In so small a cell its exchange with itself and the size correction then make its level too deep, so that isn't settled.", "As the Fermi level rises through the gap, the defect's charge goes from +1 to 0. (+1/0) isn't settled, and came out 0.70 eV above the valence-band top and 0.27 eV below the conduction-band bottom. No negative state was found to be stable in the gap.", "Counting from the valence-band top, the study from r²SCAN+rVV10's energies, in the same gap, has (+1/0) at 0.77 eV.", "At a charge of +1, it has 3 Tl at 3.08 Å, 4 Te at 3.15 to 3.20 Å and 1 Lu at 3.57 Å. At a charge of 0, with one unpaired electron and 50% of the atoms' spin on four Lu and two Tl, it has 3 Tl at 3.07 to 3.12 Å, 4 Te at 3.08 to 3.24 Å and 1 Lu at 3.53 Å.", "At a charge of 0 a carrier has a wide orbital, which in so small a cell gains up to 0.08 eV too much by exchange with itself, so it may be bound that much less."]}, "run_times": {"this_property": ["Our DFT code, r²SCAN single point, 2 runs (4 atoms): 6 s (81 k-points) and 7 s (338 k-points) on 4 vCPUs.", "Our DFT code, r²SCAN single point with band energies, 2 runs (4 atoms, 196 k-points): 7 s (bands at 14 k-points) and 10 s (bands at 99 k-points) on 4 vCPUs.", "Our DFT code, HSE06 single point with band energies (4 atoms, 108 k-points, bands at 3 k-points): 43 s on 16 vCPUs (Intel Xeon).", "Our DFT code, r²SCAN single point with band energies (4 atoms, 196 k-points, bands at 4 k-points): 11 s on 4 vCPUs (Intel Xeon).", "Our DFT code, r²SCAN DFPT Γ-point phonons, permittivity and Born charges with their ground state (4 atoms, 108 k-points, 256-point k-mesh for the density and further k-points of its own for the field's response): 3.2 min on 4 vCPUs (Intel Xeon).", "pydefect, finite-size charge corrections, 8 runs: 2 s each on 4 vCPUs (AMD EPYC), summing to 16 s.", "Our DFT code, HSE06 single point of the perfect supercell for the step to the valence-band top (48 atoms, 1 k-point): 16 s on 16 vCPUs (Intel Xeon).", "Our DFT code, HSE06 single point with band edges for the step to the valence-band top (4 atoms, 147 k-points): 7 s on 16 vCPUs (Intel Xeon).", "Its runs, timed or not, include those on the perfect crystal, and the semilocal search for the defect's structures."]}}